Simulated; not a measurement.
{"formula": "Ba2V3O9", "space_group": "P2_1", "property": "orbital make-up of the electronic states", "method": {"name": "r²SCAN+U (U = 1 eV on V), with Löwdin's projections of the states", "program": "our DFT code", "known_error": "In our tests on eleven compounds of Cr to Ni, VASP's U, which acts on other orbitals than our DFT code's, gave the d states 1 to 9 points more of the valence edge, in one made the lowest empty state another band's, and moved the d states' centre up by up to 0.4 eV and the anion's p down by up to 0.6 in the five where those were compared, while another choice of orbitals often changes a share by 10 to 60% of itself."}, "notes": ["Our DFT code projects the states on free atoms' orbitals, made orthogonal by Löwdin's method, and our own script averages over energy, so counts and shares are approximate.", "A shell's centre is the mean energy of the middle 80% of its filled states, over all its element's atoms, and its marks are the means around their 10% and 90% points. Its count includes its share of the bonds, so a formally empty shell has one too.", "What a shell has below the lowest energy that is counted, as in the 2s bands of N, O and F, is left out, so its count can be short.", "Energies are from the valence-band top, and states are counted down to −12 eV, or −17 for Ba 5p. A shell may have gaps between its marks, so its centre is a mean and needn't be a level. Weight in a distant band can pull a mark far out, and the centre too.", "The U lowers the filled states of the shell that it acts on and raises the empty ones, so these figures depend on its size.", "The shares of the highest filled and the lowest empty state are means over any states that are degenerate with them. Those within 0.3 eV can differ, since a flatter band nearby can outweigh that state.", "The rest of the states lies in shells that aren't named, such as most elements' outer s, or in no orbital, as between the atoms. Most metals' empty p shells aren't projected on, so their neighbours' counts and shares take in part of that weight.", "The empty d shell of Ba is projected on for the shares, and not for the counts.", "The d shell of Ba is wide enough to take in part of the neighbours' states, so its weight in the filled states can be too high.", "These states are calculated without spin–orbit coupling, which would split Ba 5p.", "The remaining notes are on the crystal's structure and ground state.", "r²SCAN+U can choose the wrong magnetic order, or give one to a crystal that really has none.", "A U can give moments to a compound with one d electron that really has none, as it does the metal SrVO₃, and VO₂, whose ions really pair."], "caution": "The crystal's structure or ground state is in some doubt; see the notes after the results.", "values": {"filled_shells": {"Ba 5p": {"electrons_per_atom": 5.9, "centre_eV": -10.94, "lower_mark_eV": -11.1, "upper_mark_eV": -10.0}, "V 3d": {"electrons_per_atom": 2.9, "centre_eV": -3.82, "lower_mark_eV": -5.1, "upper_mark_eV": -1.5}, "O 2p": {"electrons_per_atom": 4.9, "centre_eV": -3.01, "lower_mark_eV": -4.9, "upper_mark_eV": -1.5}}, "shares_within_0.3_eV_of_the_valence_band_top_percent": {"V 3d": 70, "O 2p": 28, "Ba 5d": 1, "the rest": 2}, "shares_within_0.3_eV_of_the_conduction_band_bottom_percent": {"V 3d": 77, "O 2p": 19, "Ba 5d": 1, "the rest": 3}, "shares_of_the_highest_filled_state_percent": {"V 3d": 69, "O 2p": 28, "Ba 5d": 1, "the rest": 2}, "shares_of_the_lowest_empty_state_percent": {"V 3d": 78, "O 2p": 18, "Ba 5d": 1, "the rest": 3}}, "structure": {"cell": {"a": 8.341, "b": 5.884, "c": 9.365, "beta": 114.53}, "sites": [["Ba", "2a", 0.2041, 0, 0.0904], ["Ba", "2a", 0.2041, 0.5313, 0.7327], ["V", "2a", 0.0832, 0.5011, 0.309], ["V", "2a", 0.486, 0.506, 0.1828], ["V", "2a", 0.4772, 0.2287, 0.4909], ["O", "2a", 0.0093, 0.7383, 0.2004], ["O", "2a", 0.0178, 0.2816, 0.1811], ["O", "2a", 0.0169, 0.9645, 0.5716], ["O", "2a", 0.2767, 0.5127, 0.049], ["O", "2a", 0.3223, 0.5054, 0.4252], ["O", "2a", 0.3397, 0.0112, 0.4253], ["O", "2a", 0.3792, 0.99, 0.9078], ["O", "2a", 0.4821, 0.7604, 0.702], ["O", "2a", 0.474, 0.2535, 0.7019]], "relaxed_in": "r²SCAN+U (U = 1 eV on V)", "starting_structure": "a measured one from the Crystallography Open Database"}, "ground_state": {"method": "r²SCAN+U", "program": "our DFT code", "energy_above_hull_meV_per_atom": 0, "magnetic_order": "antiferromagnetic"}, "notes_on_the_results": {"notes": ["The highest energy at which Ba 5p holds most of the states is −10.63 eV, and the next band begins 4.65 eV above that.", "The remaining notes are on the crystal's structure and ground state.", "In rougher runs, whose k-points may differ, another magnetic order has nearly the lowest one's energy, and a gap in r²SCAN+U that is about 0.4 eV narrower.", "The electrons with a U may settle in several states, and this is the lowest that a search found in this cell."]}, "run_times": {"this_property": ["Our DFT code, r²SCAN+U single point with density of states, 2 runs (28 atoms, 60 k-points, 560-point k-mesh for the density of states, spin-polarised): 5.2 to 11 min each on 16 vCPUs (AMD EPYC).", "Of these, the runs added for the analysis of the shells used 2.9 vCPU-hours.", "Of these, the runs added for the analysis of the band edges used 83 vCPU-minutes."]}}